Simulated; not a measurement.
{"formula": "Ti3Nb3Au", "space_group": "P-1", "property": "electric field gradients and quadrupole couplings", "method": {"name": "r²SCAN", "program": "dft", "known_error": "These runs use the DFT code's usual PAW data, as the ground state did."}, "notes": ["The gradients are for atoms at rest. Vzz is the tensor's principal value of largest size. A coupling is the size of eQVzz/h, for the isotope's tabulated quadrupole moment Q (Stone, IAEA, INDC(NDS)-0833, 2021). A site's number counts its element's sites in the structure's order.", "Spin–orbit coupling is left out, which can move the gradients at and beside Au. In our tests it moved some heavy elements' by next to nothing, and Bi's in Bi₂Se₃ by over half.", "The gradients are those of the magnetic state, whose order, uneven filling of the orbitals or slight distortion can give a site a gradient or an asymmetry that the structure's symmetry forbids. Where it makes a site's atoms differ, the largest is given. An NQR line leaves out the hyperfine field of that order, which would split it."], "caution": "Some of these results are doubtful; see the notes after them.", "values": {"sites": {"Ti1": {"Vzz_1e21_V_per_m2": 2.45, "asymmetry": 0.6, "isotope": "49Ti", "quadrupole_coupling_size_MHz": 14.6, "highest_NQR_line_MHz": 3.01}, "Ti2": {"Vzz_1e21_V_per_m2": 2.49, "asymmetry": 0.3, "isotope": "49Ti", "quadrupole_coupling_size_MHz": 14.9, "highest_NQR_line_MHz": 3.16}, "Ti3": {"Vzz_1e21_V_per_m2": -1.29, "asymmetry": 0.74, "isotope": "49Ti", "quadrupole_coupling_size_MHz": 7.69, "highest_NQR_line_MHz": 1.55}, "Nb1": {"Vzz_1e21_V_per_m2": -7.22, "asymmetry": 0.2, "isotope": "93Nb", "quadrupole_coupling_size_MHz": 55.8, "highest_NQR_line_MHz": 9.28}, "Nb2": {"Vzz_1e21_V_per_m2": 3.7, "asymmetry": 0.92, "isotope": "93Nb", "quadrupole_coupling_size_MHz": 28.6, "highest_NQR_line_MHz": 4.42}, "Nb3": {"Vzz_1e21_V_per_m2": 5.92, "asymmetry": 0.87, "isotope": "93Nb", "quadrupole_coupling_size_MHz": 45.8, "highest_NQR_line_MHz": 7.14}, "Au": {"Vzz_1e21_V_per_m2": 11.0, "asymmetry": 0.27, "Vzz_axis": "towards a neighbouring Ti", "isotope": "197Au", "quadrupole_coupling_size_MHz": 145, "highest_NQR_line_MHz": 73.5}}}, "structure": {"cell": {"a": 5.594, "b": 7.075, "c": 7.122, "alpha": 117.54, "beta": 97.12, "gamma": 98.12}, "sites": [["Ti", "2i", 0.0468, 0.4329, 0.2814], ["Ti", "2i", 0.2418, 0.0034, 0.9956], ["Ti", "2i", 0.3884, 0.7208, 0.1427], ["Nb", "2i", 0.0929, 0.2779, 0.8535], ["Nb", "2i", 0.1747, 0.1392, 0.424], ["Nb", "2i", 0.3188, 0.8617, 0.5738], ["Au", "2i", 0.4598, 0.5765, 0.7304]], "relaxed_in": "r²SCAN", "starting_structure": "a calculated one from the Alexandria database"}, "ground_state": {"method": "r²SCAN", "program": "dft", "energy_above_hull_meV_per_atom": 104, "magnetic_order": "ferromagnetic", "kind_of_order_is_decided_in_this_method": false}, "notes_on_the_results": {"notes": ["By Löwdin's projections in the DFT code, Au's d orbitals hold 9.47 electrons, and dxy + dx²−y² − (dxz + dyz)/2 − dz² is −0.02, with z along the axis of Vzz. These counts move charge from anions to cations, so they compare only between sites with like neighbours, and to about 0.03 electron. A positive imbalance makes Vzz more positive, but uneven p orbitals, which aren't counted, often outweigh it.", "The gradient at Au is less sure than the known error says. Those of linear gold(I) were 11 to 38% too small, and those of square-planar gold(III) up to 1.9 mm/s off, most of all where the measured one is near zero.", "At Ti1, Ti2, Ti3, Nb1, Nb2 and Nb3, a coarser mesh of k-points may change the gradient by up to a quarter, or by 0.04 × 10²¹ V/m² where it is small.", "Where the asymmetry is near 1, Vzz's sign and axis say little.", "The remaining notes are on the crystal's structure and ground state.", "The magnetic order is undecided, since the lowest states are too close to rank with confidence. DFT often gives a metal weak moments that the real one lacks, so this one's may not be real."]}, "run_times": {"this_property": ["r²SCAN single point with electric field gradients (14 atoms, 864 k-points, spin-polarised): 9.4 min on 16 vCPUs (Intel Xeon).", "r²SCAN single point with electric field gradients on a coarser k-mesh as a check (14 atoms, 378 k-points, spin-polarised): 3.2 min on 16 vCPUs (Intel Xeon).", "r²SCAN single point (14 atoms, 480 k-points, spin-polarised): 6.2 min on 16 vCPUs (Intel Xeon).", "Together these used 5.0 vCPU-hours."]}}